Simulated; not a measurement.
{"step": "HCHO* → CH2* + O*", "face": "Ru(10-11)", "about": "Part of a network of reactions for the thermal atomic layer deposition of Ru on itself. The slab was cut from the crystal at rev-vdW-DF2's lattice (a = 2.711, c = 4.276 Å), and is 6.5 Å thick, with its lowest 50% of atoms held. In rev-vdW-DF2 its surface energy is 10% above that of the lowest face that was tried, (0001). In rev-vdW-DF2's tests of this slab with Cl, CO and an adatom, a finer k-mesh than the energies' moved an energy of adsorption by up to 0.02 eV (1.0%), a wider cell (where the site was the same) by 0.008 eV (0.4%), and more held layers by 0.09 eV (4.8%), where the percentages are of those energies' mean size.", "method": "Plane-wave PAW DFT in our DFT code. rev-vdW-DF2 made the structures and vibrations, from starts that learned potentials proposed, and r²SCAN+rVV10, optB88-vdW and RPBE are single points on those structures. optB88-vdW is close kin to rev-vdW-DF2, so their agreement shows little, and RPBE has no dispersion, so it binds large fragments too weakly. A star marks what is adsorbed. Each fragment is alone in its cell on a clean face, where a film that grows is crowded and rough. Energies are electronic, with no zero-point energy unless they say so. The slab is Ru56, with its lowest 28 atoms held, in a cell of 0.93 nm² by 22.5 Å, with a dipole correction. Its k-mesh is 2×2 shifted for structures and 3×3 for energies, which are extrapolated from a Gaussian smearing of 0.2 eV. Each energy had a search for lower electronic states. rev-vdW-DF2's also tested for a magnet, and the other methods have spin only where it found one. Wavenumbers are with the slab held still, so by the reduced mass the stretch of a bond to one of its atoms is too low, by up to about half where that atom is much the lighter. Reactants and products are each at their lowest found, and apart, from runs that aren't among those timed here. Free molecules and solids were relaxed in rev-vdW-DF2 too, in cells and meshes of their own, and each method has one cutoff for them and the slab. Atoms count as bonded within 1.22 times the sum of their covalent radii plus 0.1 Å, and hollows of different stacking aren't told apart.", "search": "The learned potential PET-MAD began 18 scans and 40 guesses with the bonds half made, and refined the lowest, which it also tried at 24 other places. Another learned potential climbed from 32 copies of the lowest tops. DFT tried 2 of the lowest paths, and a lower one may exist. Moves between sites and conformers are taken to be faster than the step. One calculator jumped between all these structures, which is the likely cause of any warning on its trajectory's energy.", "known_errors": ["Against 15 barriers of small molecules on Ru, Rh, Ir and NiAl, derived from measurements (three are those of functionals that match molecular beams, one of them RPBE), the mean absolute error was 0.41 eV (46% of the mean size) in rev-vdW-DF2, 0.50 (55%) in r²SCAN+rVV10, 0.35 (39%) in optB88-vdW and 0.16 (18%) in RPBE. On average rev-vdW-DF2 put the 7 from the gas 0.56 eV (77%) too low, the 5 splittings on the surface 0.29 eV (31%) too low and the 3 recombinations 0.28 eV (22%) too high. In rev-vdW-DF2, 29 differences between them of over 0.2 eV (0.87 on average) were 58% off, and 86% had the right sign. So rev-vdW-DF2 missed our pass mark (0.2 eV and 25%, with differences under 50% off and 85% right in sign). RPBE met it. Trends between faces are barely tested. No measured case had a halogen, a precursor or a large ligand, or was on Mo or a silicide.", "A random 162 steps were searched again on PET-MAD alone, about three times as hard and from another seed. In rev-vdW-DF2 its top was over 0.1 eV lower (about 14% of a typical barrier) in 24, and that much higher in 11. Only 10 of the lower ones were converged saddles that lead to the products, and those were at most 0.5 eV lower.", "As a test of the program alone, VASP made r²SCAN+rVV10 single points on the same structures for 1099 steps of smaller fragments without spin. Its barriers differed from our DFT code's by a mean 0.004 eV (0.6% of their mean size), and by at most 0.03."], "outcome": "The top is a saddle that was converged on DFT's forces, with a negative curvature along its mode. DFT relaxations from its two sides gave the structures before and after it. Those could stop at 0.05 eV/Å, so either may be a shelf and no true minimum.", "top_above_the_reactants_eV": {"rev-vdW-DF2": 0.65, "r²SCAN+rVV10": 0.7, "optB88-vdW": 0.65, "RPBE": 0.68, "range": "0.05 eV, 7% of their mean size (0.05 eV without RPBE)"}, "top_above_the_free_molecule_eV": {"rev-vdW-DF2": -1.29, "r²SCAN+rVV10": -1.54, "optB88-vdW": -1.2, "RPBE": -0.36, "range": "1.18 eV, 108% of their mean size (0.34 eV without RPBE)", "signs": "agree"}, "reaction_energy_eV": {"rev-vdW-DF2": -0.91, "r²SCAN+rVV10": -0.97, "optB88-vdW": -0.86, "RPBE": -0.94, "range": "0.11 eV, 12% of their mean size (0.11 eV without RPBE)", "signs": "agree"}, "rates": {"about": "By transition-state theory, at kT/h over the highest in free energy of the top and the two sides, with no tunnelling, diffusion or count of equivalent paths. Where two fragments meet, a constant is per site, and is to be multiplied by both coverages. The adsorbate's atoms vibrate harmonically on a rigid slab, with imaginary modes and those under 50 cm⁻¹ raised to that, which understates the entropy of what is loosely bound.", "°C": [200, 300, 400], "forward": {"rev-vdW-DF2_zero_point_change_to_the_top_eV": -0.06, "rev-vdW-DF2_prefactor_over_the_top_at_300_°C_per_s": "1.1e+13", "log10_rate_constant_per_s": {"rev-vdW-DF2": [6.7, 7.9, 8.7], "r²SCAN+rVV10": [6.2, 7.4, 8.3], "optB88-vdW": [6.7, 7.9, 8.7], "RPBE": [6.4, 7.6, 8.5], "range": [0.5, 0.5, 0.4], "range_without_RPBE": [0.5, 0.5, 0.4]}}, "backward": {"rev-vdW-DF2_zero_point_change_to_the_top_eV": 0.01, "rev-vdW-DF2_prefactor_over_the_top_at_300_°C_per_s": "7.6e+12", "log10_rate_constant_per_s": {"rev-vdW-DF2": [-3.9, -0.9, 1.2], "r²SCAN+rVV10": [-5.0, -1.9, 0.3], "optB88-vdW": [-3.3, -0.5, 1.5], "RPBE": [-4.5, -1.4, 0.7], "range": [1.7, 1.4, 1.2], "range_without_RPBE": [1.7, 1.4, 1.2]}}, "from_the_gas": {"about": "Of an ideal gas that is trapped at every collision, and then either leaves or takes this step, on 15 sites a nm².", "collisions_per_site_and_s_at_10_Pa": [15000.0, 13000.0, 12000.0], "log10_chance_per_collision": {"rev-vdW-DF2": [0.0, 0.0, 0.0], "r²SCAN+rVV10": [0.0, 0.0, 0.0], "optB88-vdW": [0.0, 0.0, 0.0], "RPBE": [-0.4, -1.0, -1.3], "range": [0.4, 1.0, 1.3], "range_without_RPBE": [0.0, 0.0, 0.0]}}}, "in_rev-vdW-DF2": {"apart": {"HCHO*": "C to 2 Ru; H to 1 Ru; O to 2 Ru", "CH2*": "C to 3 Ru; H to 1 Ru", "O*": "O to 3 Ru"}, "along_the_path": {"before": {"eV_against_the_top_on_the_structures_mesh": -0.63, "parting_C1–O4_Å": 1.42, "bonded": "C to 2 Ru; H to 1 Ru; O to 2 Ru"}, "top": {"eV_against_the_top_on_the_structures_mesh": 0.0, "parting_C1–O4_Å": 1.97, "bonded": "C to 2 Ru; H to 1 Ru; O to 2 Ru"}, "after": {"eV_against_the_top_on_the_structures_mesh": -1.36, "parting_C1–O4_Å": 4.16, "bonded": "C to 3 Ru; H to 1 Ru; O to 3 Ru"}}, "at_the_top": {"bonds_to_the_slab_Å": {"C1–Ru(s)": [2.0, 2.19], "H2–Ru(s)": [1.87], "O4–Ru(s)": [1.97, 1.97]}, "own_bonds_Å": {"C1–H2": 1.18, "C1–H3": 1.1}, "bader_charge_e": -0.93, "bader_charges_e": {"C1": -0.27, "H2": 0.03, "H3": 0.11, "O4": -0.8}, "work_function_eV": {"clean": 5.2, "with_it": 4.97}, "d_band_centre_of_the_bonded_atoms_when_clean_eV": -1.38, "largest_move_of_a_slab_atom_Å": 0.12, "wavenumbers_cm-1": "465i 211 280 367 461 528 602 605 851 1467 2200 3013", "structure_Å": "C1 0.00 0.00 1.34; H2 0.12 1.14 1.59; H3 0.03 -0.44 2.35; O4 -1.97 0.12 1.37; Ru(s) 0.30 1.48 -0.24; Ru(s) 0.29 -1.22 -0.22; Ru(s) -2.37 -1.31 0.09; Ru(s) -2.38 1.55 0.08"}}, "notes": ["No barrier was sought between the gas and its adsorbed state."], "run_times": ["a search for a fragment's poses with the learned potential PET-MAD (60 atoms): 80 s on 16 vCPUs (AMD EPYC).", "a search for a step's saddles with the learned potential PET-MAD (60 atoms): 1,263 s on 16 vCPUs (Intel Xeon).", "rev-vdW-DF2 search for a saddle and its ends in our DFT code, with the learned potential PET-MAD choosing the steps (60 atoms): 420 s on 16 vCPUs (AMD EPYC).", "rev-vdW-DF2 relaxation of a slab in our DFT code (56 atoms): 27 s on 16 vCPUs (AMD EPYC).", "rev-vdW-DF2 single point on a slab in our DFT code, with a search for lower electronic states, 3 runs (56 to 60 atoms): 19 to 417 s each on 16 vCPUs (AMD EPYC, Intel Xeon).", "r²SCAN+rVV10 single point on a slab in our DFT code, with a search for lower electronic states, 2 runs (56 to 60 atoms): 134 to 360 s each on 16 vCPUs (AMD EPYC, Intel Xeon).", "optB88-vdW single point on a slab in our DFT code, with a search for lower electronic states, 2 runs (56 to 60 atoms): 45 to 91 s each on 16 vCPUs (AMD EPYC, Intel Xeon).", "RPBE single point on a slab in our DFT code, with a search for lower electronic states, 2 runs (56 to 60 atoms): 54 to 65 s each on 16 vCPUs (Intel Xeon).", "searches for saddles and their ends with a learned potential, and not DFT (60 atoms): 13 s on one shared H100.", "rev-vdW-DF2 force constants of an adsorbate by finite differences in our DFT code (60 atoms): 502 s on 16 vCPUs (AMD EPYC)."]}